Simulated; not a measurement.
{"formula": "SrMgSi2P4", "space_group": "I-4", "property": "infrared spectrum", "method": {"name": "r²SCAN, from the harmonic vibrations at Γ and the Born charges", "program": "dft", "known_error": "In our tests of r²SCAN on 200 measured infrared and Raman lines of 41 crystals, half of the frequencies were within 1.6% and nine in ten within 7%, soft ones worst, but no intensity was compared with a measurement."}, "notes": ["By symmetry, the optical modes are 3A, seen in Raman spectra alone; and 6B + 6E, seen in both Raman and infrared spectra.", "Only a few kinds of bond are examined in naming a mode's motion, so it may also stretch others.", "The lines are at their harmonic, transverse frequencies. Stability away from Γ wasn't calculated. Intensities are areas, averaged over directions and for a mole of the formula as it's written. A relative one has the largest as 100, and is null where symmetry forbids the line. Brackets give the direction of the field that is absorbed. Only the main shares of the kinetic energy are given.", "The remaining notes are on the crystal's structure and ground state.", "The gap in r²SCAN is typically 20 to 30% too narrow, by our tests."], "caution": "Some of these results are doubtful; see the notes after them.", "structure": {"cell": {"a": 6.425, "c": 8.398}, "sites": [["Sr", "2a", 0, 0, 0], ["Mg", "2c", 0, 0.5, 0.25], ["Si", "2b", 0, 0, 0.5], ["Si", "2d", 0, 0.5, 0.75], ["P", "8g", 0.1786, 0.229, 0.6436]], "relaxed_in": "r²SCAN", "starting_structure": "a calculated one from the Open Quantum Materials Database"}, "values": {"infrared_active_lines": 12, "strongest_line_cm-1": 449, "its_intensity_km_per_mol": 1420, "total_intensity_km_per_mol": 4681, "highest_polar_longitudinal_frequency_cm-1": 534, "lines": [{"frequency_cm-1": 98, "symmetry": "B (∥ c)", "relative_intensity": 5, "raman_active": true, "kinetic_energy": "Sr 65%, P 18%, Si 16%"}, {"frequency_cm-1": 104, "symmetry": "E (⊥ c)", "relative_intensity": 1, "raman_active": true, "kinetic_energy": "P 55%, Sr 31%"}, {"frequency_cm-1": 132, "symmetry": "B (∥ c)", "relative_intensity": 13, "raman_active": true, "kinetic_energy": "Mg 89%"}, {"frequency_cm-1": 179, "symmetry": "E (⊥ c)", "relative_intensity": 10, "raman_active": true, "kinetic_energy": "Mg 35%, P 34%, Si 21%"}, {"frequency_cm-1": 190, "symmetry": "A", "relative_intensity": null, "raman_active": true, "kinetic_energy": "P 100%"}, {"frequency_cm-1": 209, "symmetry": "E (⊥ c)", "relative_intensity": 39, "raman_active": true, "kinetic_energy": "P 43%, Mg 31%, Sr 24%"}, {"frequency_cm-1": 233, "symmetry": "B (∥ c)", "relative_intensity": 20, "raman_active": true, "kinetic_energy": "P 70%, Si 27%"}, {"frequency_cm-1": 260, "symmetry": "E (⊥ c)", "relative_intensity": 31, "raman_active": true, "kinetic_energy": "P 43%, Si 33%, Mg 19%"}, {"frequency_cm-1": 302, "symmetry": "B (∥ c)", "relative_intensity": 0, "raman_active": true, "kinetic_energy": "Si 50%, P 47%"}, {"frequency_cm-1": 304, "symmetry": "A", "relative_intensity": null, "raman_active": true, "kinetic_energy": "P 100%"}, {"frequency_cm-1": 376, "symmetry": "B (∥ c)", "relative_intensity": 4, "raman_active": true, "kinetic_energy": "P 62%, Si 38%", "motion": "stretches Si–P"}, {"frequency_cm-1": 396, "symmetry": "A", "relative_intensity": null, "raman_active": true, "kinetic_energy": "P 100%", "motion": "stretches Si–P"}, {"frequency_cm-1": 449, "symmetry": "E (⊥ c)", "relative_intensity": 100, "raman_active": true, "kinetic_energy": "Si 62%, P 38%", "motion": "stretches Si–P"}, {"frequency_cm-1": 487, "symmetry": "B (∥ c)", "relative_intensity": 23, "raman_active": true, "kinetic_energy": "P 53%, Si 47%", "motion": "stretches Si–P"}, {"frequency_cm-1": 507, "symmetry": "E (⊥ c)", "relative_intensity": 82, "raman_active": true, "kinetic_energy": "Si 55%, P 45%", "motion": "stretches Si–P"}]}, "ground_state": {"method": "r²SCAN", "program": "dft", "energy_above_hull_meV_per_atom": 85, "magnetic_order": "none"}, "notes_on_the_results": {"notes": ["The second strongest line, at 507 cm⁻¹, is 82% as strong as the strongest, so a small error could make them change places.", "The Born charges, as means over directions and each element's atoms, are 2.16 for Sr, 2.56 for Mg, 2.47 for Si and −2.41 for P. A line's dipole needn't follow from the mean Born charges, since their principal values run from 1.84 to 2.92 for Mg, from 1.30 to 3.34 for Si and from −3.00 to −1.93 for P."]}, "run_times": {"this_property": ["r²SCAN DFPT Γ-point phonons, permittivity and Born charges with their ground state (8 atoms, 108 k-points, further k-points of its own for the field's response): 21 s on 16 vCPUs (AMD EPYC)."]}}